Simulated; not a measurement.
{"formula": "Ni2Rh3Pt", "space_group": "C2/m", "property": "electric field gradients and quadrupole couplings", "method": {"name": "r²SCAN", "program": "our DFT code", "known_error": "These runs use our DFT code's usual PAW data, as the ground state did."}, "notes": ["The gradients are for atoms at rest. Vzz is the tensor's principal value of largest size. A coupling is the size of eQVzz/h, for the isotope's tabulated quadrupole moment Q (Stone, IAEA, INDC(NDS)-0833, 2021). A site's number counts its element's sites in the structure's order.", "Spin–orbit coupling is left out, which can move the gradients at and beside Pt. In our tests it moved some heavy elements' by next to nothing, and Bi's in Bi₂Se₃ by over half.", "We haven't compared a gradient at Pt with measurement, so the known error doesn't cover it.", "The gradients are those of the magnetic state, whose order, uneven filling of the orbitals or slight distortion can give a site a gradient or an asymmetry that the structure's symmetry forbids. Where it makes a site's atoms differ, the largest is given. An NQR line leaves out the hyperfine field of that order, which would split it.", "The remaining notes are on the crystal's structure and ground state.", "The magnetic orders were compared without spin–orbit coupling, which is strong on Rh, and can change which is lowest.", "r²SCAN can give a metal moments that are too large, or that the real one lacks, and can choose the wrong order."], "structure": {"cell": {"a": 11.298, "b": 3.736, "c": 8.372, "beta": 116.47}, "sites": [["Ni", "4i", 0.0439, 0, 0.3755], ["Ni", "4i", 0.2913, 0, 0.6227], ["Rh", "4i", 0.1242, 0, 0.131], ["Rh", "4i", 0.2088, 0, 0.8748], ["Rh", "4i", 0.4618, 0, 0.1306], ["Pt", "4i", 0.3735, 0, 0.3838]], "relaxed_in": "r²SCAN", "starting_structure": "a calculated one from the Alexandria database"}, "values": {"sites": {"Ni1": {"Vzz_1e21_V_per_m2": -1.58, "asymmetry": 0.09, "isotope": "61Ni", "quadrupole_coupling_size_MHz": 6.17, "highest_NQR_line_MHz": 3.09}, "Ni2": {"Vzz_1e21_V_per_m2": -1.82, "asymmetry": 0.05, "isotope": "61Ni", "quadrupole_coupling_size_MHz": 7.15, "highest_NQR_line_MHz": 3.58}, "Rh1": {"Vzz_1e21_V_per_m2": -1.47, "asymmetry": 0.27}, "Rh2": {"Vzz_1e21_V_per_m2": -1.0, "asymmetry": 0.67}, "Rh3": {"Vzz_1e21_V_per_m2": -1.14, "asymmetry": 0.27}, "Pt": {"Vzz_1e21_V_per_m2": 4.45, "asymmetry": 0.66, "Vzz_axis": "along b"}}}, "ground_state": {"method": "r²SCAN", "program": "our DFT code", "energy_above_hull_meV_per_atom": 45, "magnetic_order": "ferromagnetic"}, "notes_on_the_results": {"notes": ["By Löwdin's projections in our DFT code, Pt's d orbitals hold 8.97 electrons, and dxy + dx²−y² − (dxz + dyz)/2 − dz² is −0.04, with z along the axis of Vzz. These counts move charge from anions to cations, so they compare only between sites with like neighbours, and to about 0.03 electron. A positive imbalance makes Vzz more positive, but uneven p orbitals, which aren't counted, often outweigh it.", "The gradient at Pt is what is left of large parts that cancel.", "The gradient at Ni1 and Ni2 is less sure than the known error says. In our repeats of gradients over 0.3 × 10²¹ V/m² that passed our other checks, our DFT code's and VASP's sizes differed by over a quarter at 17 of 48 sites of Ni, against 4% of the sites of most other elements.", "At Ni1, Ni2, Rh1, Rh2 and Rh3, a coarser mesh of k-points may change the gradient by up to a quarter, or by 0.04 × 10²¹ V/m² where it is small."]}, "run_times": {"this_property": ["Our DFT code, r²SCAN single point with electric field gradients (12 atoms, 1,152 k-points, spin-polarised): 87 s on 16 vCPUs (Intel Xeon).", "Our DFT code, r²SCAN single point with electric field gradients on a coarser k-mesh as a check (12 atoms, 640 k-points, spin-polarised): 2.6 min on 16 vCPUs (Intel Xeon).", "Our DFT code, r²SCAN single point (12 atoms, 640 k-points, spin-polarised): 73 s on 16 vCPUs (AMD EPYC).", "Together these used 85 vCPU-minutes."]}}